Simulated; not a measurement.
{"formula": "Mg3GeN", "space_group": "Pm-3m", "property": "magnetic ground state among collinear orders", "method": {"name": "r²SCAN", "program": "dft", "known_error": "On metals with no moment on V to Ni or in an f shell in our tests, it told rightly whether a magnet has a net moment or is an antiferromagnet in 4 of 7, gave moments to 7 of 18 that have no magnetic order, and made weak magnets' moments several times too large. Its competing phases and elements may have used one too. Put on one zero, their energies agreed within 0.13 meV per atom in nine of ten, but about one magnetic run in fifty ended in another state."}, "notes": ["The moments are spins alone, and a site's is that within a sphere whose radius is about 0.4 of its atom's shortest bond.", "The polarisation is averaged over about 0.1 eV."], "caution": "Some of these results are doubtful; see the notes after them.", "values": {"magnetic_order": "ferromagnetic", "kind_of_order_is_decided_in_this_method": false, "net_moment_μB_per_formula_unit": 0.22, "magnetisation_T": 0.034, "site_moments_μB": {"Ge": 0.11}, "spin_polarisation_at_fermi_level_percent": 22, "list_of_orders": [{"order": "parallel spins (0.3 μB on Ge)", "energy_meV_per_magnetic_atom": 0}, {"order": "no moments", "energy_meV_per_magnetic_atom": 5.3}]}, "structure": {"cell": {"a": 4.238}, "sites": [["Mg", "3c", 0, 0.5, 0.5], ["Ge", "1a", 0, 0, 0], ["N", "1b", 0.5, 0.5, 0.5]], "relaxed_in": "r²SCAN", "starting_structure": "a calculated one from the Open Quantum Materials Database"}, "ground_state": {"method": "r²SCAN", "program": "dft", "energy_above_hull_meV_per_atom": 100}, "notes_on_the_results": {"notes": ["By their coarse meshes of k-points, the list's energies can be several meV off.", "The magnetic order is undecided, since the lowest states are too close to rank with confidence. The values are for one of them. DFT often gives a metal weak moments that the real one lacks, so this one's may not be real.", "This is the lowest state found from six collinear starts. The list's distances and energies, per Ge, are from rougher runs with fewer k-points, on the structure relaxed from parallel spins. With the full k-points, and relaxed only where that promised a gain, the best other state lies 2.5 meV per Ge higher."]}}